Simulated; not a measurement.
{"formula": "AgCd2InSe4", "space_group": "I-42m", "property": "Seebeck coefficient against doping and temperature", "of": {"carriers": "electrons"}, "method": {"name": "Boltzmann equation at a constant relaxation time, on r²SCAN's bands with spin–orbit coupling and without rVV10", "program": "The DFT code and BoltzTraP2 26.3.1", "known_error": "In our tests on 18 doped crystals with gaps under 1 eV in r²SCAN, it missed 76 measured coefficients by 24 μV/K in the median, and nine in ten by under 100."}, "notes": ["BoltzTraP2 interpolated the bands from 106 k-points that symmetry leaves distinct, and misses further points near the edges by about 1 meV.", "Each mass is that of one parabolic band with as many electrons and the same conductivity or Seebeck coefficient. Those are of the electrons alone, and count the undoped crystal's own among them.", "The values without an axis are for grains of all orientations side by side.", "While one sign of carrier conducts, the coefficient depends on how the relaxation time changes with energy, and not on its length. The second set of values has scattering in proportion to the density of states, which in doped crystals missed measurements by more, nearly always falling short, and sometimes had the wrong sign.", "The highest power factor is sought among the dopings of 10¹⁷ to 10²¹ per cm³ that give the coefficient the carriers' own sign, and leave the Fermi level within 0.5 eV of the gap.", "Doping only moves the Fermi level in the static crystal's bands, which is crude at 10²¹ per cm³. Phonon drag and polarons are left out, and whether the crystal can be so doped or so heated isn't calculated.", "The remaining notes are on the crystal's structure and ground state.", "r²SCAN+rVV10 puts Cu's and Ag's filled d levels too high, so such a compound's gap is typically 0.6 to 1.1 eV too narrow, and can close."], "caution": "Some of these results are doubtful; see the notes after them.", "values": {"net_doping_per_cm3": [1e+18, 1e+19, 1e+20, 1e+21], "seebeck_coefficient_microvolt_per_K": {"300 K": [-186, -61, null, null], "600 K": [-278, -117, null, null], "900 K": [-307, -163, null, null]}, "seebeck_coefficient_with_scattering_by_density_of_states_microvolt_per_K": {"300 K": [-134, -25, null, null], "600 K": [-213, -60, null, null], "900 K": [-254, -94, null, null]}, "seebeck_coefficient_by_axis_microvolt_per_K": {"a": {"300 K": [-187, -61, null, null], "600 K": [-278, -117, null, null], "900 K": [-308, -163, null, null]}, "c": {"300 K": [-186, -61, null, null], "600 K": [-277, -116, null, null], "900 K": [-305, -162, null, null]}}, "conductivity_over_relaxation_time_1e18_per_ohm_m_s": {"300 K": [0.29, 2.4, null, null], "600 K": [0.26, 2.2, null, null], "900 K": [0.27, 2.0, null, null]}, "conductivity_over_relaxation_time_by_axis_1e18_per_ohm_m_s": {"a": {"300 K": [0.29, 2.3, null, null], "600 K": [0.25, 2.2, null, null], "900 K": [0.26, 2.0, null, null]}, "c": {"300 K": [0.31, 2.4, null, null], "600 K": [0.27, 2.3, null, null], "900 K": [0.28, 2.1, null, null]}}, "undoped_seebeck_coefficient_microvolt_per_K": {"600 K": -427, "900 K": -286}, "undoped_seebeck_coefficient_with_scattering_by_density_of_states_microvolt_per_K": {"600 K": -518, "900 K": -331}, "undoped_seebeck_coefficient_by_axis_microvolt_per_K": {"a": {"600 K": -432, "900 K": -288}, "c": {"600 K": -418, "900 K": -280}}, "undoped_conductivity_over_relaxation_time_1e18_per_ohm_m_s": {"600 K": 0.0076, "900 K": 0.11}, "undoped_conductivity_over_relaxation_time_by_axis_1e18_per_ohm_m_s": {"a": {"600 K": 0.0074, "900 K": 0.11}, "c": {"600 K": 0.0079, "900 K": 0.12}}, "undoped_carriers_of_each_sign_per_cm3": {"600 K": 2.6e+16, "900 K": 4.5e+17}, "fermi_level_above_the_conduction_band_bottom_eV": {"300 K": [0.03, 0.17, null, null], "600 K": [-0.03, 0.15, null, null], "900 K": [-0.09, 0.12, null, null]}, "conductivity_mass_in_electron_masses": {"300 K": [0.096, 0.12, null, null], "600 K": [0.11, 0.13, null, null], "900 K": [0.12, 0.14, null, null]}, "seebeck_mass_in_electron_masses": {"300 K": [0.085, 0.097, null, null], "600 K": [0.092, 0.1, null, null], "900 K": [0.099, 0.11, null, null]}, "highest_power_factor_over_relaxation_time_1e10_W_per_m_K2_s": {"300 K": 1.1, "600 K": 3.0, "900 K": 5.6}, "doping_at_that_power_factor_per_cm3": {"300 K": 2e+18, "600 K": 8e+18, "900 K": 2e+19}, "seebeck_coefficient_at_that_power_factor_microvolt_per_K": {"300 K": -132, "600 K": -132, "900 K": -129}, "gap_of_these_bands_eV": 0.63}, "structure": {"cell": {"a": 6.115, "c": 11.978}, "sites": [["Ag", "2a", 0, 0, 0], ["Cd", "4d", 0, 0.5, 0.25], ["In", "2b", 0, 0, 0.5], ["Se", "8i", 0.2468, 0.2468, 0.3769]], "relaxed_in": "r²SCAN+rVV10", "starting_structure": "a calculated one from the Alexandria database"}, "ground_state": {"method": "r²SCAN+rVV10", "program": "dft", "energy_above_hull_meV_per_atom": 1, "magnetic_order": "none"}, "notes_on_the_results": {"notes": ["The undoped crystal's own electrons and holes change the coefficient by 10 μV/K or more up to 10¹⁸ per cm³ at 900 K, and the second set's often at heavier doping and lower temperature too. Those values hang on the gap, and on giving electrons and holes the same relaxation time. r²SCAN usually makes a gap too narrow. HSE06 gives these bands a gap of 1.13 eV.", "The bands have a gap of 0.63 eV, against a gap of 0.69 eV without spin–orbit coupling.", "Within 0.3 eV of their bottom, the conduction bands have minima at Γ (one valley).", "The undoped values hang on the gap, and the coefficient above all on the assumption that electrons and holes have the same relaxation time. At 600 K they hold only for a perfect crystal, since a real one's defects can outnumber so few carriers. At 300 K the gap is too wide for the sums to give them.", "A null Seebeck coefficient at one doping is where the Fermi level would lie over 0.5 eV beyond the gap, which wasn't calculated."]}, "run_times": {"this_property": ["r²SCAN single point, 2 runs (8 atoms): 6 s (75 k-points) and 12 s (200 k-points) on 4 vCPUs (Intel Xeon 6975P-C).", "r²SCAN single point with band energies, 2 runs (8 atoms, 5×5×5 k-mesh): 9 s (bands at 3 k-points) and 14 s (bands at 70 k-points) on 4 vCPUs.", "r²SCAN+SOC single point with band energies, 4 runs (8 atoms, 75 k-points): from 16 s (bands at 16 k-points) to 31 s (bands at 56 k-points) on 16 vCPUs (AMD EPYC), summing to 86 s.", "BoltzTraP2, band interpolation and Boltzmann transport (8 atoms, 10 bands, 106 irreducible k-points): 7 s on 4 vCPUs (AMD EPYC).", "BoltzTraP2, band interpolation and search for valleys (8 atoms, 10 bands, 106 irreducible k-points): 8 s on 4 vCPUs (AMD EPYC).", "Together these used 27 vCPU-minutes."]}}